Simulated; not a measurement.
{"formula": "Ag2MgSnSe4", "space_group": "I-4", "property": "surface energy and band edges", "of": {"face": "(1 1 0)", "terminations": ["AgSnSe2, with AgMgSe2 at 2.15 Å beneath it as cut", "AgMgSe2, with AgSnSe2 at 2.15 Å beneath it as cut"]}, "method": {"name": "r²SCAN+rVV10 on a slab", "program": "dft"}, "notes": ["The cut breaks 4.0 Ag–Se (2.63 to 2.65 Å), 2.0 Mg–Se (2.56 Å) and 2.0 Sn–Se (2.55 Å) bonds per nm², for the two new faces together.", "The slab's two sides differ, so its energy and stress are their means, and any pair of numbers is in the order of the terminations.", "The slab is bare and stoichiometric. A learned potential (PET-OMat) chose its cut.", "The values leave out spin–orbit coupling.", "The remaining notes are on the crystal's structure and ground state.", "r²SCAN+rVV10 puts Cu's and Ag's filled d levels too high, so such a compound's gap is typically 0.6 to 1.1 eV too narrow, and can close."], "caution": "Some of these results are doubtful; see the notes after them.", "structure": {"cell": {"a": 6.075, "c": 11.688}, "sites": [["Ag", "2a", 0, 0, 0], ["Ag", "2c", 0, 0.5, 0.25], ["Mg", "2b", 0, 0, 0.5], ["Sn", "2d", 0, 0.5, 0.75], ["Se", "8g", 0.2378, 0.2527, 0.6245]], "relaxed_in": "r²SCAN+rVV10", "starting_structure": "a calculated one from the Alexandria database", "slab": {"atoms": 40, "thickness_A": 21.5, "surface_cell": {"a": 7.25, "b": 7.25, "gamma": 107.4}}}, "values": {"mean_surface_energy_J_per_m2": null, "ionisation_energy_eV": null, "electron_affinity_eV": null}, "ground_state": {"method": "r²SCAN+rVV10", "program": "dft", "energy_above_hull_meV_per_atom": 19, "magnetic_order": "none"}, "notes_on_the_results": {"notes": ["As cut, the slab has an electric field inside, from a polar cut or from charge that passes between its sides, and it wasn't relaxed. Another termination of this face needn't have one. Such a field tilts a slab's levels, and makes its energy depend on its thickness. So its figures are unreliable, and none is given as a value."], "on_the_method": {"known_error": "None applies, since it gives no value."}}, "run_times": {"this_property": ["The learned potential PET-OMat, first guess at the structure, which DFT may not use (8 atoms): 9 s on 4 vCPUs (AMD EPYC).", "The learned potential PET-OMat, screening and relaxations of candidate slabs, 5 runs (at most 128 atoms): from 48 s (1 face) to 6.3 min (14 faces) on 16 vCPUs (AMD EPYC), summing to 11 min.", "r²SCAN+rVV10 single point, 36 runs: from 18 s (32 atoms, 6 k-points, cell with vacuum) to 7.1 min (96 atoms, 25 k-points, cell with vacuum) on 16 vCPUs, summing to 60 min.", "r²SCAN+rVV10 single point, 4 runs (8 atoms): from 21 s (128 k-points) to 37 s (165 k-points) on 4 vCPUs (AMD EPYC), summing to 2.0 min.", "r²SCAN+rVV10 relaxation in a fixed cell, 7 runs (cell with vacuum): from 46 s (32 atoms, 8 k-points, 7 steps) to 4.7 min (64 atoms, 8 k-points, 9 steps) on 16 vCPUs, summing to 15 min.", "r²SCAN+rVV10 single point with band energies, 3 runs (cell with vacuum): from 88 s (40 atoms, 16 k-points, bands at 20 k-points) to 3.6 min (64 atoms, 15 k-points, bands at 17 k-points) on 16 vCPUs (AMD EPYC), summing to 7.2 min.", "r²SCAN+rVV10 single point with band energies, 2 runs (8 atoms, bands at 1 k-point): 11 s (75 k-points) and 14 s (5×5×5 k-mesh) on 4 vCPUs (AMD EPYC).", "HSE06 single point (8 atoms, 75 k-points): 18 s on 16 vCPUs (AMD EPYC).", "HSE06 single point (48 atoms, 6 k-points, cell with vacuum): 31 min on 32 vCPUs (AMD EPYC).", "HSE06 single point, 2 runs (6 k-points, cell with vacuum): 10 min (24 atoms) and 19 min (32 atoms) on 16 vCPUs (AMD EPYC).", "Together these used 50 vCPU-hours.", "These runs were for 8 cuts of its faces together."]}}